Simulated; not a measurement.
{"formula": "Rb3NaSe2", "space_group": "Ibam", "property": "relaxed structure and formation energy", "method": {"name": "r²SCAN+rVV10", "program": "dft"}, "notes": ["A learned potential took the relaxation's first steps, and DFT finished it. No distortion of lower symmetry was looked for, except any that an order of spins or orbitals brings, so the crystal may be unstable against one.", "The hull is built from a list of measured and predicted phases of these elements, in the same method. Most of those were relaxed by a learned potential and then loosely by DFT, which in a few left the potential's cell as it was.", "A label such as Rb1 counts that element's sites, in the structure's order.", "The formation energy is relative to bcc Rb, bcc Na and trigonal Se.", "Our list of phases has no other structure of this formula, so none was compared.", "The gap in r²SCAN+rVV10 is typically 20 to 30% too narrow, by our tests."], "structure": {"cell": {"a": 7.769, "b": 15.789, "c": 6.977}, "sites": [["Rb", "4a", 0, 0, 0.25], ["Rb", "8j", 0.2069, 0.3206, 0], ["Na", "4b", 0.5, 0, 0.25], ["Se", "8j", 0.2118, 0.6105, 0]], "relaxed_in": "r²SCAN+rVV10", "before_relaxation": {"source": "a calculated one from the Alexandria database", "space_group": "Ibam", "cell": {"a": 8.123, "b": 15.921, "c": 7.091}, "sites": [["Rb", "4a", 0, 0, 0.25], ["Rb", "8j", 0.1846, 0.3171, 0], ["Na", "4b", 0.5, 0, 0.25], ["Se", "8j", 0.2117, 0.6088, 0]]}}, "values": {"formation_energy_eV_per_atom": -1.245, "energy_above_hull_meV_per_atom": 41, "cohesive_energy_eV_per_atom": 2.75, "band_gap_eV": 2.27, "gap_is_direct": true, "least_direct_gap_eV": 2.27, "density_g_per_cm3": 3.39, "volume_Å3_per_atom": 35.66, "magnetic_order": "none", "dimensions_of_bonding": 3, "is_polar": false, "nearest_neighbours_Å": {"Na–Se": 2.96, "Rb–Se": 3.33}, "neighbours": {"Rb1": "4 Se at 3.33 Å [RbSe₄ tetrahedron, angles 96 to 117°]", "Rb2": "4 Se (1 at 3.38, 1 at 3.43 and 2 at 3.65 Å) [RbSe₄, with angles of 85, 107, 119 and 145°]", "Na": "4 Se at 2.96 Å [NaSe₄ tetrahedron]", "Se": "2 Na at 2.96 Å (72° apart) and 6 Rb at 3.33 to 3.65 Å"}, "shortest_distances_of_other_pairs_Å": {"Rb–Rb": 3.49, "Na–Na": 3.49, "Rb–Na": 3.69}, "lowest_mixture_of_other_formulas": [{"formula": "RbNaSe", "space_group": "P4/nmm", "share_of_atoms": 0.5, "formation_energy_eV_per_atom": -1.309, "structure_is_by_analogy": true}, {"formula": "Rb2Se", "space_group": "Pnma", "share_of_atoms": 0.5, "formation_energy_eV_per_atom": -1.264, "structure_is_by_analogy": true}], "energy_above_that_mixture_meV_per_atom": 41}, "notes_on_the_results": {"notes": ["Through its 4 Se, Na shares edges with 2 Na. That count leaves out Rb.", "The Rb₂Se in the mixture lies 3 meV per atom below a measured form, which is in space group Fm-3m (COD 1535077).", "The relaxed crystal is itself among the listed phases, one from Alexandria.", "No moments survive from a start with parallel spins.", "The band gap is direct, at Γ."], "on_the_method": {"known_error": "On compounds with a large volume per atom in our tests, it missed measured formation enthalpies by 0.06 eV per atom and volumes by 1.7% on average. Its competing phases and elements may have used any of our builds. Put on one zero, their energies agreed within 0.13 meV per atom in nine of ten, but about one magnetic run in fifty ended in another state."}}, "run_times": {"relaxation_and_ground_state": ["The learned potential PET-MAD, first guess at the structure, which DFT may not use (12 atoms): 16 s on 4 vCPUs (Intel Xeon).", "r²SCAN+rVV10 single point (12 atoms, 24 k-points, spin-polarised): 20 s on 4 vCPUs (Intel Xeon).", "r²SCAN+rVV10 relaxation (12 atoms, 24 k-points, 7 steps): 28 s on 4 vCPUs (Intel Xeon).", "r²SCAN+rVV10 relaxation (12 atoms, 96 k-points, 2 steps): 7 s on 16 vCPUs (Intel Xeon).", "r²SCAN+rVV10 single point with band energies (12 atoms, 24 k-points, bands at 30 k-points): 7 s on 16 vCPUs (Intel Xeon).", "r²SCAN+rVV10 single point with band energies (12 atoms, 24 k-points, bands at 11 k-points): 31 s on 4 vCPUs (Intel Xeon).", "Together these used 10 vCPU-minutes."]}}